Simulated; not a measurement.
{"material": "amorphous Si₆₁Al₂₄Ca₁₅ oxynitride with 16% N", "nominal_atomic_percent": {"Al": 9.22, "Ca": 5.77, "N": 9.85, "O": 51.72, "Si": 23.44}, "how_its_cells_were_made": "The learned potential PET-MAD-S 1.6 cooled 6 melts of about 101 atoms (starting temperature 4000 to 4400 K) at 89 to 97 K/ps, with its pressure corrected to DFT's, to 45% of their starting temperature, and then to 300 K in a few ps. VASP, in r²SCAN+rVV10 without spin, then relaxed each glass's atoms and volume at 0 K. Springs kept the hot anions from pairing. So fast a quench leaves more disorder than a real glass has, and the composition may really crystallise or unmix.", "cell": "Number 1 of 6. One cell's values scatter about the glass's.", "atoms_in_the_cell": {"Al": 10, "Ca": 6, "N": 10, "O": 54, "Si": 24}, "structure": {"method": "A learned potential's quench, last relaxed in r²SCAN+rVV10 by our DFT code.", "cubic_cell_side_angstrom": 11.158, "positions_angstrom": {"Al": [[4.58, 7.35, 5.27], [6.56, 5.41, 3.73], [3.18, 4.5, 10.64], [7.42, 2.21, 4.96], [8.98, 0.79, 7.05], [10.44, 2.91, 6.04], [9.45, 3.33, 8.99], [7.74, 7.75, 6.64], [10.98, 7.01, 4.15], [2.49, 0.46, 3.56]], "Ca": [[10.58, 1.52, 3.35], [4.61, 9.37, 7.88], [1.02, 9.88, 2.04], [5.98, 2.03, 8.23], [0.64, 2.06, 11.12], [7.49, 2.69, 1.12]], "N": [[6.34, 8.05, 5.46], [8.62, 11.09, 8.65], [3.37, 7.86, 6.52], [5.63, 3.02, 4.98], [10.32, 5.35, 3.54], [1.83, 1.11, 1.97], [0.6, 8.95, 6.17], [8.61, 8.54, 1.52], [10.56, 4.78, 9.15], [0.58, 6.83, 7.42]], "O": [[4.16, 7.66, 3.6], [0.32, 9.04, 8.93], [0.92, 10.91, 4.21], [4.15, 8.75, 1.18], [9.2, 2.49, 4.9], [7.89, 6.17, 7.33], [1.86, 8.4, 0.02], [3.15, 1.31, 4.88], [2.9, 2.28, 7.27], [5.89, 9.48, 3.04], [6.96, 8.89, 7.92], [9.57, 2.06, 10.23], [10.95, 4.8, 0.78], [6.17, 5.94, 9.27], [3.59, 4.55, 6.37], [0.81, 2.38, 5.43], [4.36, 7.56, 10.07], [9.85, 2.31, 7.57], [6.1, 4.18, 2.56], [3.49, 9.89, 9.95], [7.06, 7.04, 3.03], [1.92, 0.92, 9.84], [10.83, 7.06, 10.59], [8.56, 8.77, 10.05], [4.07, 0.95, 0.16], [2.68, 3.17, 0.5], [8.56, 5.64, 1.43], [7.03, 1.65, 10.24], [3.23, 10.1, 3.13], [1.53, 0.21, 6.7], [10.23, 4.69, 6.3], [5.99, 4.3, 7.22], [6.93, 1.82, 3.23], [9.31, 8.59, 7.51], [5.26, 5.66, 4.93], [6.56, 7.05, 0.42], [8.56, 11.05, 0.21], [8.32, 9.23, 4.09], [4.35, 2.19, 2.43], [1.77, 5.49, 10.39], [7.83, 3.91, 8.85], [1.32, 4.25, 7.46], [9.48, 6.98, 5.3], [7.41, 1.28, 6.45], [3.61, 4.0, 9.02], [9.94, 10.71, 2.47], [1.41, 6.81, 4.78], [4.59, 5.26, 0.15], [10.12, 11.12, 6.0], [7.87, 4.86, 4.74], [10.75, 9.55, 0.17], [10.76, 8.39, 3.14], [9.49, 3.16, 2.01], [4.48, 0.5, 8.64]], "Si": [[0.41, 8.47, 10.42], [0.09, 5.26, 7.65], [2.11, 1.58, 6.06], [8.3, 9.44, 8.6], [7.03, 5.14, 8.18], [4.34, 9.01, 2.78], [7.76, 7.06, 1.48], [8.41, 0.87, 10.06], [0.47, 10.57, 5.75], [5.09, 4.32, 5.86], [2.86, 3.84, 7.63], [5.42, 6.41, 10.6], [3.43, 0.42, 9.87], [5.57, 2.77, 3.3], [6.84, 8.55, 3.97], [9.08, 9.52, 0.23], [0.18, 5.51, 10.51], [10.97, 8.34, 7.53], [3.47, 8.63, 10.92], [9.41, 9.28, 2.9], [1.77, 7.59, 6.16], [3.22, 1.84, 1.26], [9.87, 4.73, 2.02], [9.35, 5.39, 4.96]]}}, "density": {"method": "The volume that VASP's r²SCAN+rVV10 gave after the learned potential's quench.", "known_error": "It was 4% from the measured density (root mean square) in 45 oxide glasses and dense films.", "g_per_cm3": 2.62}, "thermal_conductivity": {"method": "Calculated by the harmonic theory of Allen and Feldman, in r²SCAN+rVV10 without spin, by our plane-wave PAW DFT code. That relaxed the cell's atoms again at its volume, to 0.003 eV/Å, and found its force constants by perturbation theory, at 500 eV and Γ. They were interpolated to 4×4×4 wavevectors, with the long-ranged forces of the Born charges. A mode's diffusivity sums its couplings to the others by the heat flux, and we gave that sum's delta function a Gaussian's standard deviation of 1.4 meV, which is four spacings of the lower half of the modes. The modes have Bose–Einstein statistics, and the structure is frozen at every temperature. Anharmonicity, the long free paths of sound waves, any electrons' heat and a film's interfaces are left out.", "known_error": "It usually reads low, and it failed its check on films. For about 55 bulk oxide glasses at room temperature, it gave a median 0.8 of the measured value, and 0.65 to 1.1 for eight in ten. About a quarter of those were measured as diffusivities, which we multiplied by our own heat capacities. For 19 oxide and nitride films the median was 0.8 too, but that range was 0.5 to 1.6, and it predicted the changes between one laboratory's films no better than assuming none. In–Zn and In–Ga–Zn oxides read 0.45 to 0.75, and no oxide of Hf or Zr could be checked. Other temperatures are nearly unchecked, and the cold values can be much lower still, as Si₃N₄'s was at 100 K.", "at_300_k_w_per_m_k": 0.971, "along_x_y_and_z_at_300_k_w_per_m_k": [0.925, 0.954, 1.04], "by_temperature_w_per_m_k": {"100 K": 0.465, "150 K": 0.662, "200 K": 0.8, "250 K": 0.899, "300 K": 0.971, "400 K": 1.07, "500 K": 1.13, "600 K": 1.17}}, "dielectric_response": {"method": "Perturbation theory in r²SCAN+rVV10 by our DFT code, on a shifted 2×2×2 mesh, with the ions' part from the harmonic modes at Γ. One soft mode can dominate that part in a cell.", "known_error": "These weren't themselves checked against measurements. In 356 oxide cells both constants were a median 2% above those of a method in VASP, whose static constant erred by about 25% against measured oxides. That one was 1.6 to 1.8 times too high for five of nine films with much La or Zr, and only 0.4 to 0.6 of the four highest measured constants, those of Nb₂O₅, SrTa₂O₆, LaLuO₃ and a bismuth borate.", "electronic_dielectric_constant": 2.64, "static_dielectric_constant": 7.38, "mean_born_charges_e": {"Al": 2.63, "Ca": 2.37, "N": -2.08, "O": -1.76, "Si": 3.14}}, "run_times": ["r²SCAN+rVV10 relaxation, perturbation theory with a field and Allen–Feldman sums in our DFT code (104 atoms): 404 s on 16 vCPUs (AMD EPYC)."]}